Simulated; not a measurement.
{"formula": "TbVO2(SeO3)2", "space_group": "P2_1/m", "property": "Bader charges", "method": {"name": "r²SCAN, with Bader's analysis of the density", "program": "our DFT code", "known_error": "In our tests on ten compounds of lanthanides with 4f in the core, our DFT code's charge on the lanthanide was 0.03 to 0.08 e higher than VASP's, and no other element's differed by more."}, "notes": ["Sites are numbered by element in the order of the structure's list, and are given only where an element's atoms differ by 0.05 e or more.", "A Bader charge is not an oxidation state: in a salt it's usually smaller, and in an alloy it also counts how the atoms share the space.", "Our own script averages the atoms' charges, and gives any maximum of the density on a bond between two like atoms of a non-metal or metalloid to those atoms.", "The remaining notes are on the crystal's structure and ground state.", "Tb is calculated as trivalent, with its 4f electrons held in the core, so their moment and levels are left out. Its PAW file is pslibrary's, regenerated with an added f projector that was set by agreement with VASP.", "Tb's filled 4f level can really lie above the anions' bands, and narrow the gap greatly.", "The gap in r²SCAN is typically 20 to 30% too narrow, by our tests."], "structure": {"cell": {"a": 6.686, "b": 6.943, "c": 13.512, "beta": 90.96}, "sites": [["Tb", "2e", 0.0775, 0.25, 0.0658], ["Tb", "2e", 0.6314, 0.25, 0.8638], ["V", "4f", 0.3784, 0.0092, 0.6187], ["Se", "2e", 0.0378, 0.25, 0.3464], ["Se", "2e", 0.1129, 0.25, 0.84], ["Se", "2e", 0.5481, 0.25, 0.1339], ["Se", "2e", 0.7982, 0.25, 0.594], ["O", "2e", 0.3067, 0.25, 0.5773], ["O", "2e", 0.3118, 0.25, 0.9189], ["O", "2e", 0.5758, 0.25, 0.3843], ["O", "2e", 0.7114, 0.25, 0.0378], ["O", "2e", 0.7962, 0.25, 0.7177], ["O", "2e", 0.9827, 0.25, 0.2257], ["O", "4f", 0.0231, 0.577, 0.0984], ["O", "4f", 0.0962, 0.5541, 0.6116], ["O", "4f", 0.3573, 0.5552, 0.4336], ["O", "4f", 0.3787, 0.0739, 0.1031], ["O", "4f", 0.4214, 0.059, 0.7341]], "relaxed_in": "r²SCAN", "starting_structure": "a measured one from the Crystallography Open Database"}, "values": {"mean_charges_e": {"Tb": 2.31, "V": 2.33, "Se": 2.13, "O": -1.11}, "charges_of_unlike_sites_e": {"O1": -0.99, "O2": -1.19, "O3": -1.03, "O4": -1.2, "O5": -1.18, "O6": -1.18, "O7": -1.22, "O8": -1.1, "O9": -1.11, "O10": -1.21, "O11": -0.88}, "mean_basin_volumes_Å3": {"Tb": 13.3, "V": 6.7, "Se": 14.2, "O": 13.5}}, "ground_state": {"method": "r²SCAN", "program": "our DFT code", "energy_above_hull_meV_per_atom": 0, "magnetic_order_without_4f_moments": "none"}, "run_times": {"this_property": ["Our DFT code, r²SCAN single point with Bader charges (48 atoms, 64 k-points): 34 s on 16 vCPUs (AMD EPYC)."]}}